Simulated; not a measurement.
{"formula": "LuNbO4", "space_group": "C2/m", "property": "lattice thermal conductivity", "of": {"temperature_K": 600}, "method": {"name": "the phonons' Boltzmann equation with three-phonon, four-phonon and isotope scattering, and wave-like tunnelling between branches, on forces from r²SCAN", "program": "The DFT code, phono3py 4.13 and FourPhonon 1.3, with our own scripts for the force constants", "known_error": "In our test of r²SCAN near 300 K on 7 crystals with such strongly damped phonons, it was typically a factor of 1.4 from the measured value, and mostly too low. Our tests had no runs at half the displacements."}, "notes": ["The crystal is taken as perfectly ordered, and any mixing of its elements on one kind of site, as in a solid solution, would usually lower the conductivity, and greatly if their masses differ widely.", "The conductivity is a mean over directions, for the perfect lattice as it is at 0 K, whether or not that survives to this temperature.", "The force constants were fitted to the forces in 118 randomly displaced supercells, with Born charges found by perturbation theory with r²SCAN.", "The strongest bonds set the cubic forces' share, which says little of a loosely held atom.", "The carriers' medians are weighted by the heat that each mode carries, and that of the free path needn't be the product of the other two. These medians follow whichever modes still carry the heat, so more scattering can raise them.", "The carriers' speed along a direction is only its part that way, and the figures that name no direction are of the mean.", "Branches are counted from the lowest at each wavevector.", "The phonons' mesh has 910 wavevectors, and a listed mode's share of the heat is that of all its equivalent wavevectors together. The modes nearest Γ also stand for the longer waves that the mesh misses, so their shares, and those of the lowest frequencies, depend on the mesh. The four-phonon rates are sampled at random, so the lifetime and share of a mode that is scattered mostly that way can be far off.", "Tunnelling between branches is in the conductivity, and is left out of the shares of the heat and of the medians.", "Wavevectors q are in the reciprocal axes of the conventional cell.", "The remaining notes are on the crystal's structure and ground state.", "In a wide-gap oxide of Ti, V, Nb, Ta, Mo or W, the gap in r²SCAN is typically 0 to 15% below the measured edge of absorption, by our tests."], "caution": "Some of these results are doubtful; see the notes after them.", "structure": {"cell": {"a": 13.281, "b": 3.954, "c": 7.047, "beta": 106.57}, "sites": [["Lu", "4i", 0.1962, 0, 0.2915], ["Nb", "4i", 0.0987, 0, 0.7102], ["O", "4i", 0.0496, 0, 0.3675], ["O", "4i", 0.1332, 0, 0.9779], ["O", "4i", 0.243, 0, 0.6415], ["O", "4i", 0.3753, 0, 0.3069]], "relaxed_in": "r²SCAN", "starting_structure": "a calculated one from the Materials Project"}, "values": {"conductivity_W_per_m_K": 2.7, "conductivity_by_axis_W_per_m_K": {"a": 1.6, "b": 4.7, "c": 1.8}, "principal_conductivities_W_per_m_K": [1.6, 1.8, 4.7], "isotopically_pure_conductivity_W_per_m_K": 2.7, "conductivity_in_100_nm_grains_W_per_m_K": 2.5, "conductivity_by_axis_within_one_100_nm_grain_W_per_m_K": {"a": 1.5, "b": 4.3, "c": 1.6}, "frequency_below_which_heat_is_carried_in_100_nm_grains_cm-1": {"50%": 92, "90%": 577}, "percent_of_heat_by_the_lowest_three_branches_in_100_nm_grains": 48, "lattice_thermal_diffusivity_mm2_per_s": 1.0, "isochoric_heat_capacity_MJ_per_m3_K": 2.59, "heat_carriers": {"median_free_path_nm": 4.0, "median_speed_km_per_s": 2.8, "median_lifetime_ps": 1.3, "percent_of_heat_capacity_that_carries_half_the_heat": 3.4}, "heat_carriers_along_the_best_direction": {"median_speed_km_per_s": 2.5, "median_lifetime_ps": 0.7, "percent_of_heat_capacity_that_carries_half_the_heat": 3.2}, "heat_carriers_along_the_worst_direction": {"median_speed_km_per_s": 1.9, "median_lifetime_ps": 2.1, "percent_of_heat_capacity_that_carries_half_the_heat": 1.0}, "frequency_below_which_heat_is_carried_cm-1": {"50%": 81, "90%": 556}, "percent_of_heat_by_frequency_cm-1": {"0 to 100": 58, "100 to 200": 15, "200 to 300": 8, "300 to 400": 5, "400 to 500": 2, "500 to 600": 4, "600 to 700": 4, "over 700": 4}, "percent_of_heat_by_branch": {"1": 28, "2": 19, "3": 6, "4": 4, "5": 4, "6": 3, "7 to 36": 35}, "modes_that_carry_the_most_heat": [{"branch": 2, "at": "q = (0, 1/13, 0)", "equivalent_wavevectors": 2, "frequency_cm-1": 16, "speed_km_per_s": 2.7, "lifetime_ps": 54, "percent_of_heat": 2.2}, {"branch": 2, "at": "q = (1/5, 0, 0)", "equivalent_wavevectors": 2, "frequency_cm-1": 15, "speed_km_per_s": 4.1, "lifetime_ps": 31, "percent_of_heat": 2.1}, {"branch": 1, "at": "q = (1/5, 1/13, 0)", "equivalent_wavevectors": 4, "frequency_cm-1": 20, "speed_km_per_s": 3.5, "lifetime_ps": 17, "percent_of_heat": 1.9}, {"branch": 1, "at": "q = (0, 1/13, 0)", "equivalent_wavevectors": 2, "frequency_cm-1": 13, "speed_km_per_s": 2.2, "lifetime_ps": 61, "percent_of_heat": 1.6}, {"branch": 1, "at": "q = (0, 1/13, 1/7)", "equivalent_wavevectors": 4, "frequency_cm-1": 20, "speed_km_per_s": 2.5, "lifetime_ps": 23, "percent_of_heat": 1.4}, {"branch": 1, "at": "q = (1/5, 0, 0)", "equivalent_wavevectors": 2, "frequency_cm-1": 12, "speed_km_per_s": 2.3, "lifetime_ps": 62, "percent_of_heat": 1.3}, {"branch": 2, "at": "q = (0, 0, 1/7)", "equivalent_wavevectors": 2, "frequency_cm-1": 11, "speed_km_per_s": 1.7, "lifetime_ps": 51, "percent_of_heat": 0.9}, {"branch": 4, "at": "q = (0, 0, 1/7)", "equivalent_wavevectors": 2, "frequency_cm-1": 48, "speed_km_per_s": 6.5, "lifetime_ps": 3.5, "percent_of_heat": 0.9}], "heat_capacity_weighted_anharmonic_linewidth_percent_of_frequency": 7.2, "cubic_forces_at_classical_thermal_displacements_percent_of_harmonic": 20, "four_phonon_percent_of_heat_carrying_phonons_scattering": 21, "tunnelling_percent_of_conductivity": 23}, "ground_state": {"method": "r²SCAN", "program": "dft", "energy_above_hull_meV_per_atom": 85, "magnetic_order": "none"}, "notes_on_the_results": {"notes": ["Each supercell was also run at half its displacements. The harmonic constants were fitted to the combination of both sets of forces in which the quartic ones cancel.", "The direction of the lowest principal value lies 17° from a.", "The conductivity would be 33% higher without four-phonon scattering, and 10% lower in the relaxation-time approximation.", "Our own correction for the longest sound waves, which phono3py's mesh samples poorly, gives 5% of the conductivity.", "The grains' walls are taken to scatter every phonon. The conductivity in grains includes 0.62 W/(m K) of tunnelling, which was calculated again with the walls' scattering added to the modes' widths. The values by axis within one grain include tunnelling.", "Tunnelling isn't calculated again for the mean values without four-phonon scattering and with one isotope of each element, but is held at 0.62 W/(m K).", "By the fitted force constants, the lowest optical mode at Γ is 34 cm⁻¹, moving the atoms mostly along b, with 94% of its kinetic energy on Nb; and the lowest mode of the waves that double the cell, at q = (0, 0, 1/2), is 25 cm⁻¹, moving the atoms mostly along b, with 44% of its kinetic energy on Nb, 42% on Lu and 14% on O. Under 40 cm⁻¹ the fit can be off by tens of cm⁻¹, and can hide a weak instability. A mode can be low because its atoms are heavy, so these shares needn't show which atom is held most loosely.", "At 600 K its phonons are strongly damped. Heat then also shifts their frequencies, which is left out, and can change the value by a third or more.", "A separate calculation of its harmonic spectrum, by frozen waves, found no imaginary mode at its own wavevectors.", "The remaining notes are on the crystal's structure and ground state.", "The crystal lies 85 meV per atom above another structure of this formula, one from the Materials Project in space group C2/c."]}, "run_times": {"this_property": ["Drawing of randomly displaced supercells: 1 s on 4 vCPUs (AMD EPYC).", "r²SCAN single point, 82 runs: from 12 s (36 atoms, 4 k-points) to 29 s (60 atoms, 4 k-points) on 4 vCPUs (AMD EPYC), summing to 29 min.", "r²SCAN single point, 40 runs: from 8 s (48 atoms, 8 k-points) to 16 s (60 atoms, 2×2×2 k-mesh) on 16 vCPUs (AMD EPYC), summing to 7.5 min.", "r²SCAN DFPT permittivity and Born charges with their ground state (12 atoms, 72 k-points, further k-points of its own for the field's response): 17 s on 16 vCPUs (AMD EPYC).", "r²SCAN single point, 118 runs: from 8 s (36 atoms, 4 k-points) to 85 s (60 atoms, 2×2×2 k-mesh) on 4 vCPUs (Intel Xeon), summing to 76 min.", "phono3py and FourPhonon, phonon Boltzmann transport with three-phonon scattering and randomly sampled four-phonon processes, after a fit of force constants to given forces (12 atoms, 910 three-phonon q-points): 10 min on 16 vCPUs (AMD EPYC).", "Together these used 12 vCPU-hours."]}}